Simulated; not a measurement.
{"formula": "Ba2CuF6", "space_group": "I4/mmm", "property": "dielectric response", "method": {"name": "r²SCAN finite displacements for the vibrations and the Born charges, by forces and Berry phases, and HSE06 perturbation theory for the electronic permittivity, at 0 K, in its magnetic order and averaged over that order's domains", "program": "dft", "known_error": "In our tests of this method on magnetic insulators in which HSE06 gave a value, most of them with a U, the electronic permittivity was typically 5% from the measured one (12 crystals, whose mean errors reached 10%), and the static one typically 7% (15, many measured at room temperature, whose mean errors reached 21%)."}, "notes": ["Perturbation theory here doesn't take r²SCAN with spin, so the electronic permittivity is HSE06's, on the same structure.", "The indices and the reflectance, at normal incidence, hold well below the gap and above the vibrations, and the polarisability is by Clausius and Mossotti's relation. A single permittivity is a mean over directions, and the single index and the reflectance follow from the mean electronic permittivity. The principal indices are listed lowest first, and the birefringence is their spread.", "Tensors have x along a and y in the plane of a and b, and a Born tensor is that of the atom at its site's listed position, with a row for each direction of the field. An element's sites are numbered in the structure's order.", "The listed frequencies are harmonic, at Γ and transverse, with each degenerate set given once. Stability away from Γ wasn't calculated.", "The remaining notes are on the crystal's structure and ground state.", "A measured crystal that otherwise matches it is reported with a distortion to a lower symmetry, which the calculated one lacks.", "A real form can lie above another if it is made at high pressure or temperature. DFT can also misrank two forms, as r²SCAN puts rutile above anatase, and hcp Co above bcc.", "r²SCAN can choose the wrong magnetic order, or give one to a crystal that really has none."], "caution": "Some of these results are doubtful; see the notes after them.", "structure": {"cell": {"a": 4.181, "c": 15.354}, "sites": [["Ba", "4e", 0, 0, 0.352], ["Cu", "2a", 0, 0, 0], ["F", "4c", 0, 0.5, 0], ["F", "4d", 0, 0.5, 0.25], ["F", "4e", 0, 0, 0.1206]], "relaxed_in": "r²SCAN", "starting_structure": "a calculated one from the Materials Project"}, "values": {"static_permittivity": 14.4, "electronic_permittivity": 2.5, "ionic_permittivity": 11.9, "refractive_index": 1.58, "principal_refractive_indices": [1.579, 1.579, 1.582], "birefringence": 0.003, "reflectance_below_the_gap": 0.051, "electronic_polarisability_Å3_per_formula_unit": 10.7, "static_permittivity_tensor": [[15.5, 0, 0], [0, 15.5, 0], [0, 0, 12.2]], "electronic_permittivity_tensor": [[2.49, 0, 0], [0, 2.49, 0], [0, 0, 2.5]], "born_charges_e": [{"site": "Ba", "mean": 2.7, "tensor": [[2.71, 0, 0], [0, 2.71, 0], [0, 0, 2.69]]}, {"site": "Cu", "mean": 2.06, "tensor": [[2.02, 0, 0], [0, 2.02, 0], [0, 0, 2.14]]}, {"site": "F1", "mean": -1.24, "tensor": [[-1.08, 0, 0], [0, -1.67, 0], [0, 0, -0.97]]}, {"site": "F2", "mean": -1.37, "tensor": [[-1.32, 0, 0], [0, -1.32, 0], [0, 0, -1.45]]}, {"site": "F3", "mean": -1.12, "tensor": [[-1.02, 0, 0], [0, -1.02, 0], [0, 0, -1.33]]}], "infrared_active_frequencies_cm-1": [74, 86, 129, 204, 229, 232, 312, 376, 550], "permittivity_that_each_adds": [5.98, 2.56, 0.03, 2.48, 0.35, 0.0, 0.27, 0.2, 0.07], "other_optical_frequencies_cm-1": [78, 147, 158, 161, 232, 280, 480], "highest_polar_longitudinal_frequency_cm-1": 581}, "ground_state": {"method": "r²SCAN", "program": "dft", "energy_above_hull_meV_per_atom": 12, "magnetic_order": "antiferromagnetic"}, "notes_on_the_results": {"notes": ["Of the 11.9 that the ions add to the mean permittivity, 5.98 comes from the vibration at 74 cm⁻¹ (kinetic energy 50% F, 28% Ba and 22% Cu), 2.56 from that at 86 cm⁻¹ (42% F, 34% Ba and 25% Cu) and 2.48 from that at 204 cm⁻¹ (72% F and 24% Cu). The polar vibrations' mean frequency, weighted by what each adds and taken over inverse squares, is 89 cm⁻¹.", "The lowest optical vibration's kinetic energy is 50% F, 28% Ba and 22% Cu, and the highest one's 66% F and 34% Cu.", "Where the gap without exact exchange is narrow or closed, as it is here, HSE06's electronic permittivity can be far off.", "Whether it has a gap depends on its magnetic state, since it is a metal in at least one other that was tried.", "The structure's symmetry forbids piezoelectricity.", "For comparison, the crystal was relaxed again and calculated wholly in PBEsol, with a U of 7 eV on Cu. Its volume there is 1.5% smaller. That gives a mean electronic permittivity of 2.80 and a static one of 20.9, with the lowest vibration at 59 cm⁻¹. That relaxation, and any run in PBEsol with phonons or Berry phases, count in this record's times, but not in its values.", "The remaining notes are on the crystal's structure and ground state.", "The crystal lies 12 meV per atom above another structure of this formula, a measured one (COD 7221242) in space group Cmce.", "Without a U, the gap in r²SCAN of a compound with moments on an open d shell can be several times too narrow."]}, "run_times": {"this_property": ["r²SCAN finite-difference Γ-point phonons with their ground state, 2 runs (18 atoms, spin-polarised): 25 min (96 k-points) and 57 min (392 k-points) on 16 vCPUs (AMD EPYC).", "r²SCAN single point with Berry-phase polarisation, 19 runs (18 atoms, 405 k-points, spin-polarised): 2.9 to 9.0 min each on 16 vCPUs (AMD EPYC), summing to 96 min.", "HSE06 single point (18 atoms, 36 k-points, spin-polarised): 51 s on 16 vCPUs (AMD EPYC).", "HSE06 DFPT permittivity and Born charges with their ground state (18 atoms, 36 k-points, spin-polarised): 22 min on 32 vCPUs (AMD EPYC).", "PBEsol+U single point, 4 runs (18 atoms, spin-polarised): from 9 s (25 k-points, light settings) to 19 s (36 k-points) on 4 vCPUs (AMD EPYC), summing to 49 s.", "PBEsol+U single point (18 atoms, 160 k-points, spin-polarised): 12 s on 16 vCPUs (AMD EPYC).", "PBEsol+U search for the lowest filling of the orbitals, 2 runs (18 atoms, 12 k-points, spin-polarised, light settings): 5 to 15 s each on 4 vCPUs (AMD EPYC).", "PBEsol+U relaxation (18 atoms, 36 k-points, spin-polarised, 7 steps): 16 s on 16 vCPUs (AMD EPYC).", "PBEsol+U single point with band energies, 2 runs (18 atoms, 160 k-points, spin-polarised): 19 s (bands at 39 k-points) and 22 s (bands at 86 k-points) on 16 vCPUs (AMD EPYC).", "PBEsol+U DFPT Γ-point phonons, permittivity and Born charges with their ground state (18 atoms, 36 k-points, spin-polarised): 11 min on 16 vCPUs (AMD EPYC).", "Together these used 63 vCPU-hours."]}}